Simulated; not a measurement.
{"material": "amorphous SiO₂/largely crystalline HfO₂ with an oxide layer of 75% Nb and 25% Mg", "family": "dipole layers between amorphous silica and largely crystalline hafnia", "design": {"dopant": "Mg", "codopant": "Nb", "share": 75}, "added_cations_1e14_per_cm2": {"Mg": 1.81, "Nb": 5.44}, "method": "Learned potentials made this structure. NEP89 quenched the two films, and PET-MAD relaxed them, and then, with every mass set to 25 u, melted the middle of the stack at 5000 K, held it at 3200 K for 4.5 ps, cooled it to 1400 K in 9 ps and then to 100 K, and relaxed it. r²SCAN at 500 eV (PAW, Γ point, dipole correction) then relaxed it for up to 12 steps, towards 0.12 eV/Å. Atoms tagged 0 stayed where the potentials put them, and those tagged 2 moved as one body. The undoped stacks' and crystalline oxides' values were calculated beforehand in the DFT code, with the same PAW files. A threshold shift is the vacuum step of a blank, which is the same stack with a layer of HfO₂, less this stack's.", "check_against_measurements": "This method missed its check: for six elements, differences between mean shifts were 0.32 V off, where 0.25 was allowed and predicting no change gives 0.44. That supports a large change's direction, and not its size. The other quantities are unchecked. No measured shift was compared for Nb.", "limits": "There is no silicon channel, gate metal or fixed charge, and the layer was put at the interface by hand. The potentials have no explicit long-range electrostatics. PET-MAD's energies favour large dipoles more than r²SCAN's do, so it probably exaggerates differences between layers. The slab's free faces can set its gap. The melt's height is fixed by an assumed volume for each oxide, which the added thickness mostly repeats.", "note": "This is one small glass. Its step scatters from glass to glass by 0.6 to 1.2 V, depending on the layer, so only the mean of many is a prediction. A state's shares are as the DFT code divides it among the atoms, and another division would give other shares.", "zero_of_the_shifts": "The blank only adds HfO₂ to HfO₂, which should shift nothing, yet its vacuum step lies 0.26 ± 0.05 V from that of the stack with no layer, for an unknown cause. So the zero of these shifts is unsure by about that much, and those from the blank were mostly more negative than the measured ones. This layer's mean shift is negative from the blank and positive from the stack with no layer, so the calculation doesn't show which way it moves a threshold.", "threshold_shift_of_all_cells_V": {"mean": -0.23, "standard_error": 0.07, "cells": 128, "mean_from_the_stack_with_no_layer": 0.035}, "r2SCAN": {"vacuum_step_hafnia_less_silica_eV": -1.089, "slab_gap_eV": 2.836, "highest_filled_state_shares": {"Si": 0.04, "O": 0.93, "Hf": 0.01, "Nb": 0.0, "Mg": 0.01}, "lowest_empty_state_shares": {"Si": 0.02, "O": 0.34, "Hf": 0.0, "Nb": 0.63, "Mg": 0.0}, "threshold_shift_V": -0.307, "largest_force_left_eV_per_angstrom": 0.112, "dopants": {"Mg": {"effective_coordination_number": 4.31, "oxygen_bond_angstrom": 1.998, "share_of_its_oxygens_on_Si": 0.33, "share_of_its_oxygens_on_Hf": 0.56}, "Nb": {"effective_coordination_number": 4.6, "oxygen_bond_angstrom": 1.922, "share_of_its_oxygens_on_Si": 0.2, "share_of_its_oxygens_on_Hf": 0.56}}, "Si_O_Si_bridges": 42, "oxygens_on_one_Si": 12, "O_O_bonds": 0}, "structure_from_the_learned_potentials": {"cell_angstrom": [10.5, 10.5, 29.0], "elements": "Si O O Si O O O O O O O O O O Si O O O O Si O Si O Si O O O Si O O Si O Si Si O O O O O Si O O Si Si Si Si Si O O O O O O Si Si O O O Si Si Si Si O O O O O O Si Si O O O O Hf O O Hf Hf O O Hf O O O O O Hf Hf O O Hf Hf O O Hf O O O O O Hf O O O Hf Hf Hf O O Hf O O O Hf O O O O O O O O Hf O Hf Hf Hf Hf O O O O O O O O Hf Hf Hf Hf O O O O O O Nb O Nb O O Mg Mg O O O O O O O Nb Nb Nb O O O O Nb", "tags": "1001111100110100100000001010110110011001000101000001100100111100111110012212212222211111122211212111212122211212122211221122112121112212122211111111111111111111111111111", "positions_angstrom": [[5.295, 5.339, 9.783], [6.033, 1.217, 6.179], [3.886, 8.082, 8.495], [3.194, 4.682, 11.857], [1.508, 0.716, 11.695], [7.61, 4.354, 15.315], [10.309, 0.466, 9.541], [7.272, 7.769, 11.574], [4.447, 2.524, 7.905], [1.002, 2.716, 5.142], [2.353, 3.238, 12.12], [6.556, 4.443, 10.24], [8.086, 0.843, 7.864], [1.517, 7.59, 9.675], [3.244, 1.565, 8.435], [6.092, 9.52, 7.711], [1.717, 5.531, 11.619], [9.304, 9.105, 7.913], [6.905, 5.936, 5.907], [1.547, 9.244, 5.746], [5.449, 5.414, 8.158], [9.769, 4.477, 8.374], [0.288, 3.91, 7.274], [2.596, 6.413, 5.869], [8.029, 1.754, 15.116], [10.462, 9.365, 5.466], [7.954, 10.06, 10.091], [6.982, 0.121, 6.881], [5.239, 6.756, 10.515], [3.938, 4.623, 10.411], [2.14, 1.703, 5.757], [10.026, 6.838, 11.425], [5.63, 8.117, 11.351], [4.805, 9.402, 8.682], [7.857, 9.764, 5.813], [8.773, 3.431, 9.057], [1.618, 6.753, 17.035], [8.753, 5.523, 7.684], [1.642, 5.239, 5.271], [2.708, 1.772, 11.425], [5.622, 3.816, 6.006], [9.032, 7.354, 5.85], [8.516, 5.862, 6.12], [5.428, 1.257, 12.849], [4.952, 2.414, 6.355], [0.046, 1.056, 11.05], [9.152, 8.893, 6.278], [4.192, 6.049, 5.849], [2.104, 0.169, 5.205], [2.278, 7.878, 5.164], [9.487, 4.816, 5.259], [2.718, 2.027, 9.848], [9.334, 0.546, 12.008], [5.515, 5.344, 6.522], [2.284, 7.912, 8.246], [5.316, 9.302, 10.22], [2.138, 6.531, 7.424], [2.01, 1.713, 7.393], [8.954, 10.373, 8.854], [2.918, 7.612, 16.494], [0.736, 6.409, 10.475], [7.902, 3.594, 10.407], [3.814, 0.082, 8.273], [1.738, 9.137, 7.349], [0.217, 5.235, 9.482], [7.555, 2.093, 10.828], [6.886, 5.61, 13.229], [4.174, 1.303, 11.831], [7.848, 0.585, 11.34], [0.465, 4.179, 5.684], [3.65, 2.209, 5.407], [4.935, 8.402, 12.73], [7.252, 10.031, 23.792], [2.005, 3.02, 23.809], [7.372, 8.25, 19.799], [2.005, 10.024, 23.797], [4.448, 6.516, 23.858], [2.123, 8.281, 19.722], [5.877, 3.02, 22.318], [9.692, 3.023, 23.855], [7.252, 3.027, 23.785], [0.632, 10.025, 22.325], [9.694, 6.527, 23.849], [8.681, 6.794, 19.39], [10.46, 2.644, 13.527], [0.909, 1.16, 18.2], [3.723, 1.32, 18.2], [6.177, 1.011, 15.853], [7.655, 4.887, 19.719], [2.004, 6.527, 23.808], [4.448, 3.014, 23.853], [0.634, 3.026, 22.334], [2.395, 4.763, 19.742], [0.905, 2.952, 20.187], [10.017, 4.774, 22.04], [4.774, 10.0, 18.403], [2.041, 8.272, 21.846], [0.843, 10.096, 20.199], [0.003, 2.674, 10.925], [9.052, 4.75, 18.165], [7.289, 8.274, 21.84], [4.865, 2.983, 18.371], [10.015, 8.276, 22.034], [10.156, 3.156, 16.392], [2.044, 4.777, 21.852], [8.547, 8.275, 23.422], [3.296, 1.267, 23.431], [7.497, 1.318, 19.68], [3.447, 6.616, 19.783], [7.29, 4.782, 21.836], [2.319, 1.26, 19.741], [4.448, 10.017, 23.856], [0.928, 6.461, 20.137], [9.694, 10.025, 23.848], [8.544, 1.275, 23.419], [7.288, 1.275, 21.834], [1.009, 4.647, 18.285], [5.969, 8.252, 18.395], [10.016, 1.278, 22.035], [4.761, 1.268, 22.034], [3.357, 9.957, 19.95], [6.226, 6.467, 20.243], [4.766, 4.771, 22.043], [3.296, 8.266, 23.431], [6.138, 3.001, 20.025], [4.907, 6.43, 18.345], [8.544, 4.774, 23.423], [5.696, 4.265, 14.34], [5.878, 10.02, 22.323], [3.446, 2.991, 19.999], [5.005, 10.01, 16.443], [7.244, 9.806, 15.148], [2.041, 1.279, 21.846], [4.764, 8.268, 22.04], [8.66, 3.072, 19.982], [7.254, 6.526, 23.802], [4.234, 6.638, 16.489], [0.635, 6.525, 22.331], [5.883, 6.521, 22.328], [3.3, 4.768, 23.436], [10.161, 3.018, 18.526], [6.137, 10.145, 20.149], [3.811, 4.657, 18.222], [9.73, 4.988, 13.67], [0.41, 8.353, 18.53], [6.622, 0.291, 12.315], [6.394, 4.965, 18.111], [8.248, 8.37, 15.609], [4.923, 0.639, 14.229], [10.107, 10.197, 18.446], [2.796, 8.461, 15.187], [5.333, 2.983, 16.0], [7.827, 5.58, 16.783], [4.447, 9.157, 14.474], [6.282, 1.242, 17.989], [8.762, 4.459, 11.513], [8.654, 9.902, 19.714], [5.98, 2.757, 13.164], [9.456, 6.796, 16.624], [6.968, 7.204, 16.09], [8.951, 1.34, 18.231], [8.312, 6.533, 12.532], [0.106, 4.016, 12.324], [9.11, 3.206, 14.954], [8.83, 7.693, 13.901], [4.079, 4.902, 13.167], [9.293, 9.474, 16.915], [3.244, 8.509, 17.919], [0.03, 6.398, 18.072]]}, "structure_after_r2SCAN": {"cell_angstrom": [10.5, 10.5, 29.0], "elements": "Si O O Si O O O O O O O O O O Si O O O O Si O Si O Si O O O Si O O Si O Si Si O O O O O Si O O Si Si Si Si Si O O O O O O Si Si O O O Si Si Si Si O O O O O O Si Si O O O O Hf O O Hf Hf O O Hf O O O O O Hf Hf O O Hf Hf O O Hf O O O O O Hf O O O Hf Hf Hf O O Hf O O O Hf O O O O O O O O Hf O Hf Hf Hf Hf O O O O O O O O Hf Hf Hf Hf O O O O O O Nb O Nb O O Mg Mg O O O O O O O Nb Nb Nb O O O O Nb", "tags": "1001111100110100100000001010110110011001000101000001100100111100111110012212212222211111122211212111212122211212122211221122112121112212122211111111111111111111111111111", "positions_angstrom": [[5.291, 5.34, 9.778], [6.033, 1.217, 6.179], [3.886, 8.082, 8.495], [3.188, 4.685, 11.828], [1.51, 0.719, 11.688], [7.604, 4.441, 15.26], [10.314, 0.462, 9.534], [7.275, 7.778, 11.508], [4.447, 2.524, 7.905], [1.002, 2.716, 5.142], [2.371, 3.241, 12.11], [6.554, 4.447, 10.227], [8.086, 0.843, 7.864], [1.515, 7.6, 9.667], [3.244, 1.565, 8.435], [6.092, 9.52, 7.711], [1.722, 5.531, 11.576], [9.304, 9.105, 7.913], [6.905, 5.936, 5.907], [1.547, 9.244, 5.746], [5.449, 5.414, 8.158], [9.769, 4.477, 8.374], [0.288, 3.91, 7.274], [2.596, 6.413, 5.869], [7.993, 1.85, 15.018], [10.462, 9.365, 5.466], [7.956, 10.063, 10.085], [6.982, 0.121, 6.881], [5.215, 6.754, 10.515], [3.94, 4.607, 10.391], [2.14, 1.703, 5.757], [10.023, 6.838, 11.383], [5.634, 8.118, 11.337], [4.805, 9.402, 8.682], [7.857, 9.764, 5.813], [8.768, 3.424, 9.036], [1.643, 6.835, 16.98], [8.753, 5.523, 7.684], [1.642, 5.239, 5.271], [2.709, 1.774, 11.412], [5.622, 3.816, 6.006], [9.032, 7.354, 5.85], [8.516, 5.862, 6.12], [5.429, 1.292, 12.804], [4.952, 2.414, 6.355], [0.051, 1.065, 11.039], [9.152, 8.893, 6.278], [4.192, 6.049, 5.849], [2.104, 0.169, 5.205], [2.278, 7.878, 5.164], [9.487, 4.816, 5.259], [2.7, 2.037, 9.836], [9.335, 0.566, 11.996], [5.515, 5.344, 6.522], [2.284, 7.912, 8.246], [5.317, 9.306, 10.215], [2.138, 6.531, 7.424], [2.01, 1.713, 7.393], [8.957, 10.375, 8.852], [2.91, 7.723, 16.422], [0.741, 6.412, 10.452], [7.893, 3.592, 10.383], [3.814, 0.082, 8.273], [1.738, 9.137, 7.349], [0.221, 5.228, 9.475], [7.543, 2.094, 10.802], [6.886, 5.638, 13.167], [4.183, 1.3, 11.777], [7.848, 0.594, 11.327], [0.465, 4.179, 5.684], [3.65, 2.209, 5.407], [4.964, 8.415, 12.724], [7.273, 10.123, 23.7], [2.025, 3.112, 23.717], [7.377, 8.339, 19.714], [2.025, 10.116, 23.705], [4.468, 6.609, 23.766], [2.138, 8.37, 19.634], [5.897, 3.112, 22.225], [9.712, 3.116, 23.763], [7.272, 3.119, 23.693], [0.652, 10.117, 22.233], [9.714, 6.619, 23.757], [8.688, 6.893, 19.299], [10.464, 2.7, 13.486], [0.924, 1.254, 18.104], [3.733, 1.398, 18.105], [6.182, 1.071, 15.793], [7.655, 4.976, 19.628], [2.025, 6.619, 23.715], [4.468, 3.107, 23.761], [0.654, 3.118, 22.242], [2.408, 4.854, 19.648], [0.926, 3.045, 20.098], [10.038, 4.867, 21.948], [4.782, 10.084, 18.335], [2.061, 8.364, 21.753], [0.854, 10.198, 20.102], [0.012, 2.68, 10.896], [9.072, 4.854, 18.091], [7.309, 8.366, 21.748], [4.867, 3.067, 18.273], [10.036, 8.368, 21.942], [10.123, 3.239, 16.325], [2.064, 4.869, 21.76], [8.567, 8.367, 23.33], [3.317, 1.359, 23.338], [7.508, 1.411, 19.594], [3.458, 6.713, 19.684], [7.311, 4.874, 21.744], [2.331, 1.35, 19.646], [4.468, 10.109, 23.764], [0.942, 6.542, 20.046], [9.714, 10.117, 23.756], [8.564, 1.367, 23.327], [7.308, 1.368, 21.742], [1.019, 4.728, 18.194], [5.96, 8.337, 18.332], [10.036, 1.37, 21.943], [4.781, 1.36, 21.942], [3.37, 10.049, 19.879], [6.235, 6.546, 20.149], [4.786, 4.863, 21.95], [3.317, 8.359, 23.339], [6.156, 3.103, 19.919], [4.92, 6.513, 18.247], [8.564, 4.867, 23.33], [5.696, 4.314, 14.277], [5.899, 10.113, 22.231], [3.462, 3.081, 19.894], [5.039, 10.046, 16.373], [7.288, 9.906, 15.098], [2.061, 1.372, 21.754], [4.785, 8.361, 21.948], [8.67, 3.17, 19.905], [7.274, 6.618, 23.709], [4.245, 6.767, 16.394], [0.655, 6.618, 22.238], [5.903, 6.613, 22.236], [3.32, 4.86, 23.344], [10.162, 3.11, 18.458], [6.156, 10.237, 20.063], [3.824, 4.751, 18.126], [9.73, 5.052, 13.606], [0.415, 8.436, 18.465], [6.625, 0.312, 12.306], [6.415, 5.071, 18.005], [8.318, 8.478, 15.522], [4.916, 0.696, 14.188], [10.134, 10.289, 18.345], [2.765, 8.582, 15.125], [5.329, 3.057, 15.937], [7.858, 5.694, 16.697], [4.46, 9.206, 14.45], [6.291, 1.322, 17.908], [8.754, 4.448, 11.487], [8.659, 9.964, 19.579], [5.958, 2.807, 13.092], [9.495, 6.896, 16.538], [7.027, 7.355, 16.059], [8.961, 1.432, 18.164], [8.321, 6.562, 12.484], [0.095, 4.046, 12.272], [9.094, 3.282, 14.881], [8.846, 7.735, 13.826], [4.057, 4.946, 13.137], [9.407, 9.605, 16.766], [3.235, 8.626, 17.837], [0.037, 6.48, 18.0]]}, "run_times": ["melt and quench of 2 cells with the learned potential PET-MAD, 64 runs (169 atoms): 3,470 to 7,090 s each on 4 vCPUs (AMD EPYC, Intel Xeon).", "r²SCAN relaxation, 128 runs (169 atoms): 114 to 1,054 s each on 16 vCPUs (AMD EPYC, Intel Xeon).", "HSE06 single point, 4 runs (169 atoms): 475 to 845 s each on 16 vCPUs (AMD EPYC, Intel Xeon)."]}